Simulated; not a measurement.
{"formula": "LaCr4C4", "space_group": "I4/m", "property": "magnetic moments under pressure", "method": {"name": "r²SCAN, from cells of slightly less and more volume with the shape and atoms relaxed, at 0 K", "program": "dft", "known_error": "In our tests of r²SCAN on three strongly magnetic metals, the net moment's fall with pressure was within 12% of the measured one in two of them, but three times too small in YFe₂, and in 29 crystals whose d ln m/d ln V was 1 or more, another meta-GGA found no magnetic order in half, and typically differed by a factor of two in the rest."}, "notes": ["The remaining notes are on the crystal's structure and ground state.", "r²SCAN puts the magnetic metals Cr, Fe and Co too low in energy beside many of their compounds, so one that has been made can seem unstable, most of all where that element is among its competing phases.", "r²SCAN can give a metal moments that are too large, or that the real one lacks, and can choose the wrong order."], "caution": "The crystal's structure or ground state is in some doubt; see the notes after the results.", "structure": {"cell": {"a": 7.914, "c": 3.321}, "sites": [["La", "2a", 0, 0, 0], ["Cr", "8h", 0.1783, 0.3649, 0], ["C", "8h", 0.2435, 0.6006, 0]], "relaxed_in": "r²SCAN", "starting_structure": "a calculated one from the Open Quantum Materials Database"}, "values": {"log_moment_slope_with_log_volume": 3.04, "hydrostatic_bulk_modulus_GPa": 172}, "ground_state": {"method": "r²SCAN", "program": "dft", "energy_above_hull_meV_per_atom": 26, "magnetic_order": "antiferromagnetic"}, "notes_on_the_results": {"notes": ["With 2% less and more volume (steps of 0.02 in ln V), and the shape and atoms relaxed, in the same magnetic order, the pressure changes by +3.61 and −3.27 GPa, which is a bulk modulus of 172 GPa. Each 1% of volume changes a by 0.39% and c by 0.21%.", "The integral of the spin density's size, which is 0.69 μB per atom, changes by −6.05% when squeezed and by +6.11% when stretched, so d ln m/d ln V is 3.04.", "The remaining notes are on the crystal's structure and ground state.", "In its magnetic order, a distortion strains the crystal by up to 1.0% and shifts atoms by up to 0.04 Å, which is averaged out in the structure that is given."]}, "run_times": {"this_property": ["r²SCAN relaxation in a fixed cell, 9 runs (18 atoms, 450 k-points, spin-polarised): from 57 s (3 steps) to 2.7 min (5 steps) on 16 vCPUs, summing to 15 min."]}}